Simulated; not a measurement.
{"formula": "NiSeO2", "space_group": "P1", "property": "electric field gradients and quadrupole couplings", "method": {"name": "r²SCAN+U (U = 2.4 eV on Ni)", "program": "our DFT code", "known_error": "In our tests on 74 crystals, none a known magnet or with a U, 83 quadrupole couplings lay typically 10% from the measured ones, but small ones can be far off, and in four salts with nearly degenerate d orbitals Fe's Mössbauer splittings were mostly 1.6 to 3 times too large."}, "notes": ["The gradients are for atoms at rest. Vzz is the tensor's principal value of largest size. A coupling is the size of eQVzz/h, for the isotope's tabulated quadrupole moment Q (Stone, IAEA, INDC(NDS)-0833, 2021). A site's number counts its element's sites in the structure's order.", "The gradients are those of the magnetic state, whose order, uneven filling of the orbitals or slight distortion can give a site a gradient or an asymmetry that the structure's symmetry forbids. Where it makes a site's atoms differ, the largest is given. An NQR line leaves out the hyperfine field of that order, which would split it.", "The remaining notes are on the crystal's structure and ground state.", "In our tests on oxides of divalent Mn or Ni, the gap in r²SCAN with a U was mostly too narrow, by up to 1.8 eV.", "r²SCAN+U can choose the wrong magnetic order, or give one to a crystal that really has none."], "caution": "Some of these results are doubtful; see the notes after them.", "values": {"sites": {"Ni1": {"Vzz_1e21_V_per_m2": 4.16, "asymmetry": 0.52, "isotope": "61Ni", "quadrupole_coupling_size_MHz": 16.3, "highest_NQR_line_MHz": 8.52}, "Ni2": {"Vzz_1e21_V_per_m2": 5.3, "asymmetry": 0.43, "isotope": "61Ni", "quadrupole_coupling_size_MHz": 20.8, "highest_NQR_line_MHz": 10.7}, "Se1": {"Vzz_1e21_V_per_m2": 65.6, "asymmetry": 0.26}, "Se2": {"Vzz_1e21_V_per_m2": -35.8, "asymmetry": 0.47}, "O1": {"Vzz_1e21_V_per_m2": 13.3, "asymmetry": 0.46, "Vzz_axis": "towards a neighbouring Se", "isotope": "17O", "quadrupole_coupling_size_MHz": 8.21, "highest_NQR_line_MHz": 2.37}, "O2": {"Vzz_1e21_V_per_m2": 14.3, "asymmetry": 0.15, "Vzz_axis": "towards a neighbouring Se", "isotope": "17O", "quadrupole_coupling_size_MHz": 8.87, "highest_NQR_line_MHz": 2.65}, "O3": {"Vzz_1e21_V_per_m2": 16.2, "asymmetry": 0.83, "Vzz_axis": "towards a neighbouring Se", "isotope": "17O", "quadrupole_coupling_size_MHz": 10.0, "highest_NQR_line_MHz": 2.73}, "O4": {"Vzz_1e21_V_per_m2": 7.32, "asymmetry": 0.56, "Vzz_axis": "towards a neighbouring Se", "isotope": "17O", "quadrupole_coupling_size_MHz": 4.53, "highest_NQR_line_MHz": 1.29}}}, "structure": {"cell": {"a": 3.778, "b": 5.505, "c": 5.833, "alpha": 79.81, "beta": 80.79, "gamma": 85.1}, "sites": [["Ni", "1a", 0, 0, 0], ["Ni", "1a", 0.2577, 0.4126, 0.1699], ["Se", "1a", 0.4406, 0.9246, 0.2762], ["Se", "1a", 0.9565, 0.505, 0.7476], ["O", "1a", 0.1987, 0.6816, 0.8797], ["O", "1a", 0.2202, 0.2439, 0.7284], ["O", "1a", 0.2791, 0.6207, 0.4018], ["O", "1a", 0.7772, 0.3469, 0.0662]], "relaxed_in": "r²SCAN+U (U = 2.4 eV on Ni)", "starting_structure": "a calculated one from the Alexandria database"}, "ground_state": {"method": "r²SCAN+U", "program": "our DFT code", "energy_above_hull_meV_per_atom": 327, "magnetic_order": "antiferromagnetic"}, "notes_on_the_results": {"notes": ["By Löwdin's projections, O1's p orbital along the axis of Vzz holds 1.42 electrons, and the two across it 1.80 each on average; O2's p orbital along the axis of Vzz holds 1.39 electrons, and the two across it 1.79 each on average; O3's p orbital along the axis of Vzz holds 1.36 electrons, and the two across it 1.80 each on average. These counts move charge from anions to cations, so they compare only between sites with like neighbours, and to about 0.03 electron. In our tests such counts followed large changes of a gradient, but not always those of about 10%.", "The gradient at Ni1 and Ni2 is less sure than the known error says. In our repeats of gradients over 0.3 × 10²¹ V/m² that passed our other checks, our DFT code's and VASP's sizes differed by over a quarter at 17 of 48 sites of Ni and 12 of 44 of Ir, against 4% of all others.", "Where the asymmetry is near 1, Vzz's sign and axis say little."]}, "run_times": {"this_property": ["Our DFT code, r²SCAN+U single point with electric field gradients (16 atoms, 180 k-points, spin-polarised): 60 s on 16 vCPUs (AMD EPYC).", "Our DFT code, r²SCAN+U single point (16 atoms, 180 k-points, spin-polarised): 91 s on 16 vCPUs (AMD EPYC).", "Together these used 40 vCPU-minutes."]}}